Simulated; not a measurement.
{"film": "amorphous In–Ga oxide (In:Ga = 1:2)", "defect": "an oxygen vacancy", "method": "Plane-wave PAW DFT in VASP 6.6.1, with the potentials In_d, Ga_d_GW, Zn, O and H, at 450 eV, in a periodic amorphous cell of about 72 metal atoms, made self-consistent at the one k-point (¼, ¼, ¼). Each run begins with a rough one in PBEsol, which in a charged cell gives a BRMIX warning, as it starts from neutral atoms. Every run is a single point at a structure that r²SCAN relaxed in our DFT code, in a cell that a learned potential had quenched. A defect's structure is a minimum from a search about one site. It needn't be the lowest there, nor its charge the stable one. The cell has one defect for about 100 O, and a uniform background cancels any charge. Its O are matched to the perfect film's by the least movement, which also names any vacant site, and a distance from the defect is from the nearest of that site and its H. r²SCAN and LAK are meta-GGAs, and HSE06 is a screened hybrid. A quadrupole coupling, as NMR sees it, is C_Q = eQV_zz/h, where V_zz is the largest principal value in size of the electric field gradient at the nucleus, with the atoms at rest and no spin. η is that tensor's asymmetry, from 0 to 1, and near 1 the sign of C_Q means little. Q is 2.85783 for ²H, −25.58 for ¹⁷O, 772 for ¹¹⁵In, 107 for ⁷¹Ga and 122 for ⁶⁷Zn, in mb (Pyykkö, Mol. Phys. 116, 1328, 2018), the last good to 8%. The cores are frozen, so their polarisation is left out. The atoms described are any H, any hydroxyl's O, the nearest metal to any H on metal and, where electrons are trapped, the nearby metal or pair of metals whose spheres gain most s electrons in r²SCAN. Beside an H, those must also match the metals that hold the electrons in our DFT code. If that leaves no O or no metal, the most changed one is added, which is that within 4 Å whose 1s level the defect moves most, up or down. In, Ga and Zn count as bonded to O within 2.65, 2.35 and 2.5 Å, and to H within 2.45, 2.2 and 2.25, and H to O within 1.3.", "film's_making": "The film is modelled by 8 cubic, periodic and stoichiometric cells of 180 atoms, with no surface and no hydrogen of their own. A learned potential cooled each from a melt, at 10 K/ps from 1,900 to 700 K, at no pressure. r²SCAN relaxed the cells to zero pressure, though a cube keeps a shear stress of about 1 GPa, and aged them: it put a vacancy (neutral, and +2) or a proton at each O, or a hydride beside each metal atom, relaxed, undid that and relaxed again, and kept any form that was over 0.04 eV lower with no O–O or metal–metal bond. A wider search can still find lower ones. A sputtered or ALD film isn't made so, and its structure may differ.", "known_errors": "Against PySCF's r²SCAN with all electrons in 11 small molecules, the gradients at In, Ga and Zn were on average 10 to 12% too small with the usual potentials, and 2 to 4% with semicore ones, which free the next s and p shells. With either they were about 4% too small at O, and 3% too large at H. In four cells of amorphous InGaZnO₄, semicore potentials raised In's by 10%, Ga's by 9% and Zn's by 4%. No value here is corrected for that. In five defects' cells with the usual potentials, a cutoff of 600 eV or four k-points moved an element's in r²SCAN by under 1% on average. No larger cell was tried, and no second code has repeated a film.", "lab_check": "Against seven measured couplings of Zn, Ga and O in crystalline oxides and hydroxides, r²SCAN's median miss was 20%, which misses our bar of 15%, LAK's 20% and HSE06's 18%. r²SCAN's were 20 to 26% too small at three Ga, 43% at the one Zn, and up to 17% too large at three O. With semicore potentials, which we tried afterwards, its median miss was 18%. We found none at In or H, or in a film.", "series": "Quadrupole couplings: oxygen vacancies in amorphous In–Ga oxide (In:Ga = 1:2)", "cell": {"name": "cell 3, site 99", "atoms_with_no_defect": "In24 Ga48 O108", "side_Å": 12.97, "film's_density_g/cm³": 5.82}, "charge": "0", "metals_about_the_vacant_site_in_the_perfect_film": "Ga3", "atoms_within_4_Å_of_the_defect_or_described_below,_by_their_numbers_in_this_cell,_xyz_in_Å": "the vacant site: 0.00 0.00 0.00; Ga 30: 0.47 1.45 -0.09; Ga 62: 1.11 -1.13 -0.43; O 72: -1.49 1.15 -0.25; Ga 59: -2.37 0.33 1.10; O 173: -1.23 -0.42 2.35; O 78: 0.25 -2.03 -1.89; O 168: 0.23 2.35 1.56; O 156: 0.28 2.70 -1.53; In 3: 0.49 0.86 2.96; O 138: 2.97 -0.73 -0.84; O 75: 2.35 -0.02 2.16; O 132: 1.52 -2.82 0.44; O 152: 2.50 2.04 0.07; O 109: -1.52 -2.96 0.19; O 136: -0.61 0.73 -3.20; Ga 61: 3.28 0.42 0.60; In 7: -1.76 2.04 -2.08; Ga 58: -1.47 -2.84 -1.67; O 139: -3.48 -0.96 0.30", "nuclei": [{"nucleus": "¹⁷O of atom 156", "is": "the most changed O within 4 Å", "neighbours_(and_how_many_O_each_metal_has)": "Ga at 1.80 Å (4 O), Ga at 1.92 Å (4 O), In at 2.22 Å (6 O)", "from_the_defect_Å": 3.12, "in_the_perfect_film": "Ga at 1.81 Å (4 O), Ga at 1.83 Å (4 O), In at 2.21 Å (5 O)", "moved_from_there_Å": 0.13, "in_the_perfect_film_in_r²SCAN": {"C_Q_MHz": -4.7, "η": 0.89}, "C_Q_MHz": {"r²SCAN": -4.46, "LAK": -4.19, "HSE06": -4.64}, "η": {"r²SCAN": 0.77, "LAK": 0.71, "HSE06": 0.8}}, {"nucleus": "⁷¹Ga of atom 62", "is": "a metal with a share of the trapped electrons", "neighbours": "O at 1.92, 1.94 and 1.95 Å; nearest metal Ga at 2.68 Å", "from_the_defect_Å": 1.64, "in_the_perfect_film": "O at 1.85, 1.85, 1.85 and 1.88 Å; nearest metal Ga at 3.08 Å", "moved_from_there_Å": 0.31, "s_electrons_gained_in_r²SCAN": 0.12, "in_the_perfect_film_in_r²SCAN": {"C_Q_MHz": 16.7, "η": 0.41}, "C_Q_MHz": {"r²SCAN": -22.6, "LAK": -24.1, "HSE06": -23.7}, "η": {"r²SCAN": 0.77, "LAK": 0.72, "HSE06": 0.74}}], "other_atoms_within_4_Å": {"columns": "the atom (and its neighbours), its distance from the defect in Å, C_Q in MHz in the perfect film in r²SCAN, the same here in r²SCAN, LAK and HSE06, and η here in r²SCAN", "rows": ["Ga 30 (4 O) 1.53 -18.3 -9.1 -10.9 -9.9 0.27", "O 72 (InGa2, was In2Ga) 1.89 5.41 5.44 5.03 5.66 0.62", "Ga 59 (4 O) 2.63 22.6 16.6 16.7 17.3 0.53", "O 173 (InGa2) 2.68 4.97 5.37 5.03 5.59 0.43", "O 78 (Ga3) 2.79 6.00 6.06 5.70 6.25 0.26", "O 168 (In2Ga) 2.83 5.56 5.52 5.20 5.72 0.34", "In 3 (5 O, was 6 O) 3.12 400 -393 -390 -416 0.68", "O 138 (Ga3) 3.17 4.51 3.68 3.48 3.87 0.46", "O 75 (InGa2) 3.20 4.61 4.53 4.24 4.76 0.56", "O 132 (InGa2) 3.23 6.17 6.44 6.02 6.67 0.63", "O 152 (InGa2) 3.23 4.70 4.34 4.12 4.48 0.67", "O 109 (InGa2) 3.34 4.59 5.41 5.03 5.65 0.40", "O 136 (In2Ga) 3.34 5.23 4.96 4.59 5.21 0.46", "Ga 61 (4 O, was 5 O) 3.36 12.9 14.8 14.9 15.2 0.51", "In 7 (6 O, was 5 O) 3.41 -118 -166 -166 -176 0.67", "Ga 58 (5 O) 3.61 -14.4 -16.9 -17.0 -17.5 0.14", "O 139 (InGa2) 3.62 6.10 6.47 6.05 6.68 0.54"]}, "run_times": ["r²SCAN ground state, with core levels and field gradients, in VASP, 2 runs (179 to 180 atoms): 896 to 1,068 s each on 16 vCPUs (AMD EPYC, Intel Xeon).", "LAK ground state, with core levels and field gradients, in VASP (179 atoms): 931 s on 16 vCPUs (AMD EPYC).", "HSE06 ground state, with core levels and field gradients, in VASP (179 atoms): 3,138 s on 16 vCPUs (Intel Xeon)."]}